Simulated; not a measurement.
{"formula": "Ca3N4", "space_group": "C2/m", "property": "optical response and colour of a metal", "method": {"name": "r²SCAN", "program": "dft", "known_error": "In our tests on 21 metals, its reflectance near 633 nm missed the measured one by 4 percentage points in the median, but by 19 to 28 in copper, TiN and AuAl₂, and in an earlier test by 38 in VN."}, "notes": ["The spectrum is that of independent particles, without local fields or spin–orbit coupling. The free electrons' damping isn't calculated, but taken as 0.1 eV. The transitions between bands are smeared by 0.1 eV, and their lifetimes, which would smooth peaks and dips, are left out."], "values": {"unscreened_plasma_energy_of_free_electrons_eV": null, "polarisation_of_plasmon_and_onset": "none, as they are those of the mean ε", "lowest_plasmon_eV": null, "interband_onset_eV": null, "reflectance_percent": {"450 nm": 37, "550 nm": 34, "633 nm": 40, "650 nm": 43}, "permittivity_at_633_nm": {"ε1": -2.6, "ε2": 2.1}, "dip_in_reflectance": {"wavelength_nm": 530, "reflectance_percent": 33}, "interband_ε2": {"0.5 eV": 30, "0.75 eV": 24, "1 eV": 20, "1.25 eV": 15, "1.5 eV": 9.4, "2 eV": 2.0, "3 eV": 0.1, "5 eV": 2.8}, "plasmonic_quality_−ε1/ε2_at_633_nm": 1.2, "colour_CIELAB": {"L*": 66, "a*": 5, "b*": -1, "C*": 5}, "sunlight_absorbed_by_an_opaque_piece_percent": 57, "daylight_through_a_10_nm_film_percent": 80, "width_of_hyperbolic_range_eV": 1.05, "absorption_of_a_small_sphere_in_water_um2_per_um3": {"400 to 700 nm": 30, "700 to 1350 nm": 12}, "mean_interband_ε2_from_800_to_2500_nm": 20}, "structure": {"cell": {"a": 6.451, "b": 3.615, "c": 9.258, "beta": 89}, "sites": [["Ca", "2a", 0, 0, 0], ["Ca", "4i", 0.3411, 0, 0.7294], ["N", "4i", 0.0725, 0, 0.5345], ["N", "4i", 0.3306, 0, 0.1644]], "relaxed_in": "r²SCAN", "starting_structure": "a calculated one from the Alexandria database"}, "ground_state": {"method": "r²SCAN", "program": "dft", "energy_above_hull_meV_per_atom": 114, "magnetic_order": "none"}, "notes_on_the_results": {"notes": ["A reflectance is a flat surface's at normal incidence, and the colour is that of its mirror reflection in daylight. They and ε are means over polarisations. The film is free-standing, and the sunlight is AM1.5G. The sphere is far smaller than the wavelength, and a value for a range is a mean over photon energy. The dip is the lowest clear local minimum from 390 to 750 nm, and its place is only rough.", "The crystal is so anisotropic that the film is calculated from the whole tensor of ε, and not from its mean. The film's value is the daylight that passes through flat grains which are much wider than the wavelength, averaged over all their orientations, for unpolarised light that falls face on. A single crystal 10 nm thick would pass 64 to 91%, depending on its orientation. A film whose grains are far smaller than its thickness would pass 78%, by Bruggeman's effective medium. We haven't tested either model of the grains against a measured film, and grains of a size between them can give a value outside both.", "In this method it is a semimetal, whose few free carriers depend on how the Fermi level is smeared. Their plasma energy comes out about 0.7 eV (0.9 at 18° from c, 0.7 along b and 0.4 at 19° from a), which is too rough to count as a value, and the plasmon gets none either.", "Up to 8 eV, the mean ε₂ of the transitions between bands has local peaks of 31 at 0.6 eV and 3.3 at 5.2 eV. It is already over 1 at 0.3 eV, the lowest energy that is looked at, so no onset is given. But it falls under 1 higher up. Counting only energies below 5 eV, it stays there longest from 2.20 eV, and that stretch ends at 3.65 eV.", "At 633 nm, by axis, ε is −8.0 + 2.9i at 27° from c, −0.89 + 2.2i along b and 0.92 + 1.3i at 28° from a. Depending on the polarisation, the reflectance runs from 7 to 81%, a contrast of 73 points by the unrounded values.", "Between 0.5 and 5 eV, a small sphere of it in water absorbs with its most prominent peak at 2.45 eV, where its cross-section for each volume is 323 μm² per μm³ and ε is −3.5 + 0.26i for the polarisation that absorbs most. The sphere's plasmon needs ε₁ near −3.5 and a small ε₂.", "From 2.01 eV to 3.06 eV the crystal is hyperbolic: ε₁ is negative for one polarisation and positive for another, and in both larger in size than ε₂. The loss matters least at 2.85 eV, where ε is −0.89 + 0.04i at 21° from c and 3.8 + 0.17i at 22° from a. Its lower end is set by the positive ε₁, and just beyond it ε is 1.1 + 1.1i at 27° from a. Its upper end is set by the negative ε₁, and just beyond it ε is −0.01 + 0.02i at 20° from c."]}, "run_times": {"this_property": ["r²SCAN single point with independent-particle optics (7 atoms, 576 k-points, 75 bands, k·p interpolation between the k-points): 81 s on 4 vCPUs (Intel Xeon)."]}}